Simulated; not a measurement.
{"formula": "CsRb2CuCl5", "space_group": "Ibam", "property": "band gap", "method": {"name": "HSE06, without phonons or spin–orbit coupling", "program": "dft", "known_error": "In our tests on 44 magnetic insulators of 3d metals, HSE06 missed the measured gap, mostly an edge of absorption, by 0.7 eV on average, and was usually too wide."}, "notes": ["The least direct gap is taken within one spin.", "HSE06's band edges were sought on its k-mesh, at points where the ground state's bands lie at or near their edges, and where its own levels pointed to a narrower gap. So a place that symmetry doesn't fix is usually taken from those bands, and is only rough.", "Coordinates of k are in the reciprocal axes of the conventional cell.", "The remaining notes are on the crystal's structure and ground state.", "r²SCAN+rVV10 can choose the wrong magnetic order, or give one to a crystal that really has none."], "caution": "The crystal's structure or ground state is in some doubt; see the notes after the results.", "values": {"band_gap_eV": 2.32, "gap_type": "indirect, but nearly direct", "valence_top_at": "Γ", "conduction_bottom_at": "near k = (0.5, 0, 0)", "least_direct_gap_eV": 2.34, "least_direct_gap_at": "zone-boundary point k = (0, 0, 1)", "sizes_of_the_largest_moments_within_atomic_spheres_μB": {"Cu": 0.69}}, "structure": {"cell": {"a": 8.526, "b": 8.939, "c": 14.35}, "sites": [["Cs", "4a", 0, 0, 0.25], ["Rb", "8j", 0.1675, 0.3373, 0], ["Cu", "4b", 0.5, 0, 0.25], ["Cl", "4c", 0, 0, 0], ["Cl", "16k", 0.1231, 0.3484, 0.35]], "relaxed_in": "r²SCAN+rVV10", "starting_structure": "a calculated one from the Alexandria database"}, "ground_state": {"method": "r²SCAN+rVV10", "program": "dft", "energy_above_hull_meV_per_atom": 11, "band_gap_eV": 0.68, "magnetic_order": "ferromagnetic", "kind_of_order_is_decided_in_this_method": false}, "notes_on_the_results": {"notes": ["Both edges belong to the minority spin.", "The remaining notes are on the crystal's structure and ground state.", "The crystal's relaxation began in space group I4/mcm with 18 atoms in the primitive cell, and didn't keep that symmetry.", "The magnetic order is undecided, since the lowest states are too close to rank with confidence.", "The gap depends on the order: in r²SCAN+rVV10 and on the same k-points, another state, with opposed spins and no net moment, has a gap that is 0.06 eV wider."]}, "run_times": {"this_property": ["HSE06 single point with band energies (18 atoms, 16 k-points, bands at 5 k-points, spin-polarised): 75 s on 16 vCPUs (Intel Xeon)."]}}